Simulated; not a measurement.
{"formula": "Cu6MoO8", "space_group": "Pm-3", "property": "band gap and magnetic moments under pressure", "method": {"name": "r²SCAN+U (U = 2.7 eV on Mo), from cells of slightly less and more volume with the shape and atoms relaxed, at 0 K", "program": "dft", "known_error": "In our tests of r²SCAN on nine mostly stiff crystals without moments, the gap's dE/d ln V was on average 1.0 eV from the measured one and its dE/dP 7 meV per GPa, though a soft crystal's error per GPa can be many times that, and those tests say nothing of a magnet's slopes."}, "notes": ["The remaining notes are on the crystal's structure and ground state.", "r²SCAN binds monovalent Cu in oxides too weakly against divalent Cu and the metal, by about 0.1 eV for each Cu atom in our test against measurement. So it makes Cu₂O unstable against CuO and Cu, though the real one is stable.", "The gap in r²SCAN+U may be too narrow, but a U on Mo or W can also open a gap in a crystal that is really a metal.", "r²SCAN+U can choose the wrong magnetic order, or give one to a crystal that really has none."], "caution": "Some of these results are doubtful; see the notes after them.", "values": {"gap_slope_with_pressure_meV_per_GPa": 7.0, "gap_slope_with_log_volume_eV": -1.11, "least_direct_gap_slope_with_log_volume_eV": -1.17, "log_moment_slope_with_log_volume": 0.23, "hydrostatic_bulk_modulus_GPa": 159}, "structure": {"cell": {"a": 5.437}, "sites": [["Cu", "6f", 0.2568, 0, 0.5], ["Mo", "1a", 0, 0, 0], ["O", "8i", 0.231, 0.231, 0.231]], "relaxed_in": "r²SCAN+U (U = 2.7 eV on Mo)", "starting_structure": "a calculated one from the Alexandria database"}, "ground_state": {"method": "r²SCAN+U", "program": "dft", "energy_above_hull_meV_per_atom": 80, "band_gap_eV": 0.42, "magnetic_order": "antiferromagnetic", "kind_of_order_is_decided_in_this_method": false}, "notes_on_the_results": {"notes": ["With 2% less and more volume (steps of 0.02 in ln V), and the shape and atoms relaxed, in the same magnetic order, the pressure changes by +3.26 and −3.08 GPa, which is a bulk modulus of 159 GPa.", "The r²SCAN+U gap changes by +23 meV when squeezed and by −21 meV when stretched, so dE/d ln V is −1.11 eV and dE/dP is 7.0 meV per GPa.", "The least direct gap changes by +24 meV when squeezed and by −23 meV when stretched, so its dE/d ln V is −1.17 eV and its dE/dP is 7.4 meV per GPa.", "The integral of the spin density's size, which is 0.44 μB per atom, changes by −0.46% when squeezed and by +0.44% when stretched, so d ln m/d ln V is 0.23.", "Its elastic constants give a hydrostatic bulk modulus of 167 GPa instead, so the modulus and any slopes are rough.", "The remaining notes are on the crystal's structure and ground state.", "The magnetic order is undecided, since the states that were compared may fill their orbitals differently.", "In its magnetic order, a distortion strains the crystal by up to 2.9% and shifts atoms by up to 0.08 Å, which is averaged out in the structure that is given."]}, "run_times": {"this_property": ["r²SCAN+U relaxation in a fixed cell, 7 runs (30 atoms, 5×5×5 k-mesh, spin-polarised): from 34 s (1 step) to 64 s (3 steps) on 16 vCPUs, summing to 5.8 min.", "r²SCAN+U single point with band energies, 3 runs (30 atoms, 5×5×5 k-mesh, bands at 16 k-points, spin-polarised): 28 to 36 s each on 16 vCPUs (AMD EPYC), summing to 93 s.", "Together these used 1.9 vCPU-hours."]}}